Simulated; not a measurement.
{"material": "amorphous Mg₀.₉Ge₀.₁O₀.₆₇N₀.₂₉ on Si", "family": "amorphous insulators on silicon, germanium and other cubic channels", "design": {"channel": "Si", "host": "Mg", "guest": "Ge", "share": 0.1, "nitrogen": 0.3}, "what": "one periodic stack of amorphous Mg₀.₉Ge₀.₁O₀.₆₇N₀.₂₉ and Si(001), with two interfaces", "formula": "Mg69Ge8N26O62Si88", "method": "A stack is periodic, with two abrupt interfaces on Si(001), and has no native oxide, interlayer, hydrogen or fixed charge. The insulator has just enough extra anions to take the electrons of the faces' cut bonds. The insulator was melted and quenched between the faces by the learned potential PET-MAD, with every mass set to 25 u, under restraints that keep the channel whole, its back bonds free of anions, the anions apart and the film unpolarised. Then r²SCAN relaxed it for up to about eight steps at one k-point, with the channel's inner planes held, and lined up the two sides by the potentials at their atoms. The insulator's edges are medians over 6 cells of the glass alone, which PET-MAD quenched and r²SCAN relaxed. They are from PBE0 with 1/ε∞ of exact exchange, in one snapshot of PET-MAD's zero-point and 300 K vibrations. The channel's edges are HSE06's at r²SCAN's lattice, with the valence edge raised as spin–orbit coupling raises r²SCAN's. The code is our DFT code, but for the channel's lattice and spin–orbit shift and the glass's ε∞, which are VASP's.", "check_against_measurements": {"summary": "This method failed its check, against internal photoemission from one group on 12 channels and photoemission from seven groups on silicon. Between channels, a change in the insulator's conduction edge over the channel's valence edge was 0.68 eV off (root mean square), where 0.5 was allowed and predicting no change gives 0.70. A change of insulator was 0.69 eV off for electrons, against 0.64, and 0.87 for holes, against 0.92. Without silica, both were about twice as far off as predicting no change. Against internal photoemission, the conduction edges of insulators other than silica lay 0.5 eV too low on silicon, on average, and 0.5 eV too high on germanium. Barriers for holes were 0.7 eV too high on average, and Al₂O₃'s and HfO₂'s on silicon 0.9 to 2.3 eV too high. Nine of the alloy channels weren't compared, SiGe among them. The channel's gap, which the barrier for electrons subtracts, is unchecked, as are the density, the permittivity and the bonds.", "properties": {}}, "caveats": ["The potential feels no long-range field, and it sets where the ions near the interface end up, and so the interface's dipole. Melting eight pairs again in r²SCAN moved their mean barriers by up to 0.7 eV, and the standard errors leave that out.", "A stack has a gap if r²SCAN gives it over 0.3 eV at its one k-point. The others are averaged in, and the mean is unsound if they are the majority.", "By our own rule, a cell is partly crystallised if its cations' strongest Bragg peak is over half a perfect crystal's. Glassy ones have 0.15 to 0.4 of it, and some lie between.", "The hybrid's gaps of these glasses can miss those of real films by about 2 eV either way. Silica's is 9.9 eV against a measured 8.9 (Afanas'ev and Stesmans, 2000)."], "against_photoemission": "This very pair wasn't compared. In the check's MgO on Si, the insulator's conduction edge over the channel's valence edge is 0.80 eV below one group's measured value, and the barrier for holes is 0.31 eV above what follows from that group's gap of the insulator. Nitrogen moves the valence edge, and this design may miss by another amount.", "this_stack": {"electron_barrier_ev": null, "hole_barrier_ev": null, "r2scan_gap_at_one_k_point_ev": 0.216}, "mean_of_all_stacks": {"electron_barrier_ev": null, "hole_barrier_ev": null, "percent_with_a_gap": 40.0}, "partly_crystallised": false, "strongest_bragg_peak_of_the_cations": 0.19, "mean_atom_of_the_channel_faces": {"bonds_to_insulator_anions": 2.0, "bonds_to_insulator_cations": 0.188, "bonds_along_the_face": 0.0, "share_with_under_four_bonds": 0.0}, "largest_force_left_ev_angstrom": 0.074, "quench_ps": 13.8, "structure_from_learned_potential": {"lattice_angstrom": [[10.88, 0.0, 0.0], [0.0, 10.88, 0.0], [0.0, 0.0, 33.054]], "sites_fractional": [["Si", 0.9782, 0.9723, 0.4103], ["Si", 0.2681, 0.2705, 0.4107], ["Si", 0.0226, 0.5123, 0.408], ["Si", 0.2263, 0.7238, 0.4197], ["Si", 0.5077, 0.0181, 0.4091], ["Si", 0.7268, 0.2247, 0.4139], ["Si", 0.4775, 0.4718, 0.417], ["Si", 0.7682, 0.7611, 0.4133], ["Si", 0.1333, 0.3771, 0.3668], ["Si", 0.3692, 0.1266, 0.3688], ["Si", 0.1288, 0.8665, 0.3726], ["Si", 0.3752, 0.6228, 0.3759], ["Si", 0.6237, 0.3756, 0.3737], ["Si", 0.8782, 0.1277, 0.3719], ["Si", 0.62, 0.8675, 0.3728], ["Si", 0.8738, 0.6213, 0.3708], ["Si", 0.0013, 0.2512, 0.3292], ["Si", 0.2464, 0.9967, 0.3299], ["Si", 0.9991, 0.7488, 0.3297], ["Si", 0.2565, 0.5063, 0.3289], ["Si", 0.5015, 0.2506, 0.3297], ["Si", 0.7474, 0.9978, 0.3308], ["Si", 0.4956, 0.7459, 0.3313], ["Si", 0.748, 0.4972, 0.3305], ["Si", 0.125, 0.125, 0.288], ["Si", 0.375, 0.375, 0.288], ["Si", 0.125, 0.625, 0.288], ["Si", 0.375, 0.875, 0.288], ["Si", 0.625, 0.125, 0.288], ["Si", 0.875, 0.375, 0.288], ["Si", 0.625, 0.625, 0.288], ["Si", 0.875, 0.875, 0.288], ["Si", 0.0, 0.0, 0.2469], ["Si", 0.25, 0.25, 0.2469], ["Si", 0.0, 0.5, 0.2469], ["Si", 0.25, 0.75, 0.2469], ["Si", 0.5, 0.0, 0.2469], ["Si", 0.75, 0.25, 0.2469], ["Si", 0.5, 0.5, 0.2469], ["Si", 0.75, 0.75, 0.2469], ["Si", 0.125, 0.375, 0.2057], ["Si", 0.375, 0.125, 0.2057], ["Si", 0.125, 0.875, 0.2057], ["Si", 0.375, 0.625, 0.2057], ["Si", 0.625, 0.375, 0.2057], ["Si", 0.875, 0.125, 0.2057], ["Si", 0.625, 0.875, 0.2057], ["Si", 0.875, 0.625, 0.2057], ["Si", 0.0, 0.25, 0.1646], ["Si", 0.25, 0.0, 0.1646], ["Si", 0.0, 0.75, 0.1646], ["Si", 0.25, 0.5, 0.1646], ["Si", 0.5, 0.25, 0.1646], ["Si", 0.75, 0.0, 0.1646], ["Si", 0.5, 0.75, 0.1646], ["Si", 0.75, 0.5, 0.1646], ["Si", 0.125, 0.125, 0.1234], ["Si", 0.375, 0.375, 0.1234], ["Si", 0.125, 0.625, 0.1234], ["Si", 0.375, 0.875, 0.1234], ["Si", 0.625, 0.125, 0.1234], ["Si", 0.875, 0.375, 0.1234], ["Si", 0.625, 0.625, 0.1234], ["Si", 0.875, 0.875, 0.1234], ["Si", 0.0005, 0.0019, 0.08], ["Si", 0.2524, 0.2501, 0.0811], ["Si", 0.0036, 0.4965, 0.0837], ["Si", 0.2427, 0.7593, 0.082], ["Si", 0.5071, 0.9943, 0.0805], ["Si", 0.7498, 0.2519, 0.0825], ["Si", 0.4978, 0.5032, 0.0809], ["Si", 0.7473, 0.7535, 0.0805], ["Si", 0.1294, 0.38, 0.0403], ["Si", 0.3844, 0.1255, 0.0415], ["Si", 0.129, 0.8861, 0.0353], ["Si", 0.3656, 0.6338, 0.0421], ["Si", 0.6302, 0.3803, 0.0411], ["Si", 0.8807, 0.1362, 0.0404], ["Si", 0.6329, 0.8774, 0.0327], ["Si", 0.876, 0.6199, 0.0448], ["Si", 0.9959, 0.2719, 0.9974], ["Si", 0.2893, 0.9942, 0.994], ["Si", 0.0065, 0.7325, 0.0034], ["Si", 0.2197, 0.5361, 0.9989], ["Si", 0.5156, 0.2455, 0.0001], ["Si", 0.7424, 0.0462, 0.9938], ["Si", 0.4706, 0.7623, 0.997], ["Si", 0.7825, 0.4775, 0.9995], ["O", 0.7743, 0.2353, 0.5782], ["Ge", 0.1401, 0.9202, 0.7553], ["Mg", 0.893, 0.9203, 0.721], ["O", 0.037, 0.0354, 0.7333], ["O", 0.0051, 0.5481, 0.7929], ["Mg", 0.7192, 0.096, 0.6889], ["Ge", 0.0535, 0.6987, 0.57], ["N", 0.1353, 0.9432, 0.8106], ["O", 0.7846, 0.4673, 0.5163], ["O", 0.3751, 0.8805, 0.6309], ["O", 0.3903, 0.8837, 0.9786], ["O", 0.5981, 0.7158, 0.8351], ["N", 0.0431, 0.536, 0.5547], ["Mg", 0.2117, 0.4134, 0.5541], ["Mg", 0.6591, 0.4226, 0.7138], ["Mg", 0.9268, 0.172, 0.7438], ["Ge", 0.2294, 0.4646, 0.6938], ["Mg", 0.3313, 0.7116, 0.6215], ["Mg", 0.1709, 0.1745, 0.7083], ["Mg", 0.87, 0.0919, 0.4903], ["Mg", 0.8423, 0.4509, 0.783], ["N", 0.092, 0.7654, 0.7341], ["N", 0.3716, 0.3656, 0.4317], ["Mg", 0.0794, 0.271, 0.8694], ["N", 0.9854, 0.2318, 0.5085], ["O", 0.5379, 0.5149, 0.4602], ["Ge", 0.943, 0.3846, 0.6971], ["Mg", 0.9736, 0.0987, 0.6486], ["O", 0.1161, 0.6594, 0.8754], ["Mg", 0.6249, 0.7287, 0.6057], ["N", 0.7801, 0.9256, 0.8433], ["N", 0.6955, 0.7027, 0.5476], ["O", 0.1015, 0.304, 0.5944], ["O", 0.051, 0.2983, 0.731], ["Ge", 0.5035, 0.2937, 0.7923], ["Mg", 0.1899, 0.8333, 0.8632], ["Mg", 0.856, 0.6028, 0.6533], ["N", 0.9858, 0.7214, 0.6232], ["O", 0.9397, 0.1544, 0.8733], ["N", 0.8852, 0.3746, 0.9833], ["N", 0.0668, 0.4816, 0.6733], ["Mg", 0.961, 0.2235, 0.5683], ["O", 0.3774, 0.8402, 0.8732], ["Mg", 0.9327, 0.6643, 0.7497], ["O", 0.3534, 0.5247, 0.5297], ["Mg", 0.479, 0.5391, 0.6659], ["Mg", 0.3046, 0.7664, 0.721], ["Mg", 0.5327, 0.0708, 0.8364], ["O", 0.6479, 0.8207, 0.9101], ["N", 0.3801, 0.1023, 0.5909], ["O", 0.6272, 0.22, 0.8227], ["O", 0.8574, 0.2741, 0.7873], ["Mg", 0.5019, 0.7127, 0.8986], ["Mg", 0.1682, 0.6441, 0.7798], ["N", 0.5112, 0.0917, 0.6813], ["Mg", 0.4608, 0.0304, 0.7404], ["Mg", 0.2607, 0.2505, 0.9442], ["Mg", 0.3473, 0.9247, 0.487], ["O", 0.8087, 0.0235, 0.9494], ["Mg", 0.4121, 0.9671, 0.9178], ["N", 0.4455, 0.4359, 0.8095], ["O", 0.1989, 0.9899, 0.5234], ["O", 0.551, 0.5748, 0.7219], ["O", 0.9944, 0.4213, 0.8861], ["Mg", 0.4112, 0.5458, 0.761], ["O", 0.1116, 0.636, 0.9851], ["Mg", 0.4119, 0.3896, 0.4916], ["O", 0.1605, 0.269, 0.8153], ["O", 0.1563, 0.1038, 0.6549], ["Mg", 0.71, 0.9902, 0.9006], ["Ge", 0.4112, 0.2268, 0.5569], ["O", 0.0056, 0.0081, 0.4581], ["Mg", 0.96, 0.4348, 0.5059], ["O", 0.5469, 0.0704, 0.8951], ["Mg", 0.6023, 0.8682, 0.54], ["Mg", 0.4555, 0.4888, 0.944], ["O", 0.7601, 0.2229, 0.4632], ["O", 0.1771, 0.2012, 0.4429], ["O", 0.7241, 0.5512, 0.9607], ["O", 0.1164, 0.6184, 0.4246], ["Mg", 0.5913, 0.228, 0.9229], ["Mg", 0.0548, 0.9586, 0.5604], ["O", 0.744, 0.7216, 0.46], ["O", 0.6261, 0.1428, 0.9818], ["Mg", 0.5852, 0.529, 0.8367], ["N", 0.0588, 0.2148, 0.9541], ["Mg", 0.7181, 0.308, 0.526], ["Mg", 0.8372, 0.8519, 0.6288], ["N", 0.9905, 0.8093, 0.5325], ["O", 0.2387, 0.3344, 0.8914], ["O", 0.6195, 0.1186, 0.418], ["Mg", 0.7258, 0.497, 0.9016], ["O", 0.4849, 0.6222, 0.6137], ["O", 0.867, 0.874, 0.4178], ["Mg", 0.5113, 0.0087, 0.6241], ["N", 0.5783, 0.3717, 0.6604], ["Mg", 0.7089, 0.1882, 0.7723], ["Mg", 0.716, 0.9101, 0.7848], ["Mg", 0.8194, 0.7968, 0.5107], ["Mg", 0.1013, 0.6797, 0.6719], ["N", 0.2532, 0.7815, 0.4658], ["O", 0.5443, 0.5354, 0.8937], ["N", 0.286, 0.9654, 0.7288], ["O", 0.7969, 0.7853, 0.7478], ["N", 0.4534, 0.3031, 0.9576], ["N", 0.2926, 0.6187, 0.6771], ["Mg", 0.2479, 0.2349, 0.6224], ["O", 0.4841, 0.6755, 0.9576], ["Mg", 0.1565, 0.4971, 0.9059], ["N", 0.5634, 0.2681, 0.7418], ["Mg", 0.7947, 0.2833, 0.8475], ["Ge", 0.4805, 0.2609, 0.6865], ["O", 0.2693, 0.4949, 0.9543], ["N", 0.5373, 0.261, 0.5222], ["Mg", 0.7604, 0.7206, 0.9462], ["O", 0.2311, 0.4903, 0.7496], ["Mg", 0.1038, 0.3891, 0.7777], ["O", 0.7761, 0.0481, 0.7463], ["Mg", 0.4592, 0.4937, 0.5754], ["Mg", 0.7607, 0.0564, 0.5738], ["Mg", 0.3154, 0.336, 0.8404], ["O", 0.2862, 0.273, 0.5218], ["Mg", 0.9908, 0.0583, 0.9279], ["Mg", 0.3014, 0.0011, 0.6658], ["O", 0.3619, 0.3552, 0.5916], ["O", 0.536, 0.9529, 0.7894], ["Mg", 0.0224, 0.4542, 0.6111], ["N", 0.3073, 0.308, 0.6868], ["O", 0.7281, 0.9967, 0.5151], ["Mg", 0.3209, 0.9317, 0.5717], ["O", 0.3949, 0.1744, 0.8116], ["O", 0.9257, 0.7741, 0.9642], ["Mg", 0.9946, 0.7547, 0.9096], ["Mg", 0.7429, 0.3261, 0.6297], ["Mg", 0.318, 0.6961, 0.5202], ["Mg", 0.0997, 0.8674, 0.4866], ["O", 0.3426, 0.708, 0.7777], ["Mg", 0.6686, 0.5896, 0.4931], ["Mg", 0.0074, 0.2573, 0.4475], ["Mg", 0.4478, 0.808, 0.8149], ["O", 0.8473, 0.9805, 0.6685], ["O", 0.0526, 0.9173, 0.8947], ["O", 0.7248, 0.7222, 0.6561], ["Mg", 0.1638, 0.1608, 0.502], ["O", 0.6569, 0.9257, 0.5987], ["O", 0.9738, 0.4323, 0.4463], ["O", 0.2839, 0.0607, 0.9493], ["O", 0.4723, 0.0035, 0.4572], ["Mg", 0.8202, 0.565, 0.564], ["Ge", 0.7346, 0.7752, 0.8623], ["Mg", 0.9548, 0.5646, 0.8534], ["N", 0.8357, 0.5092, 0.7199], ["Mg", 0.5954, 0.1171, 0.4837], ["Mg", 0.2281, 0.1059, 0.8074], ["O", 0.2188, 0.7495, 0.5739], ["O", 0.4282, 0.8465, 0.5328], ["O", 0.9395, 0.05, 0.5911], ["O", 0.7584, 0.4706, 0.8339], ["Mg", 0.9056, 0.3129, 0.9256], ["N", 0.835, 0.6686, 0.8872], ["Mg", 0.9658, 0.9874, 0.8463], ["N", 0.8591, 0.2464, 0.6793], ["O", 0.8389, 0.4723, 0.6155], ["O", 0.7369, 0.3133, 0.9035], ["Mg", 0.688, 0.6882, 0.713]]}, "structure_after_r2scan": {"lattice_angstrom": [[10.88, 0.0, 0.0], [0.0, 10.88, 0.0], [0.0, 0.0, 33.054]], "sites_fractional": [["Si", 0.977, 0.9702, 0.4106], ["Si", 0.2677, 0.2678, 0.4098], ["Si", 0.0208, 0.5134, 0.4075], ["Si", 0.2244, 0.7226, 0.4187], ["Si", 0.5062, 0.0161, 0.4085], ["Si", 0.7236, 0.2237, 0.4143], ["Si", 0.4766, 0.4699, 0.4169], ["Si", 0.767, 0.7602, 0.4128], ["Si", 0.132, 0.3771, 0.367], ["Si", 0.3685, 0.1248, 0.3685], ["Si", 0.1276, 0.8666, 0.3728], ["Si", 0.3745, 0.6218, 0.3765], ["Si", 0.6238, 0.3751, 0.374], ["Si", 0.8777, 0.1269, 0.3729], ["Si", 0.6188, 0.8658, 0.3729], ["Si", 0.8721, 0.6209, 0.3706], ["Si", 0.0006, 0.2508, 0.3293], ["Si", 0.2457, 0.9957, 0.3295], ["Si", 0.9985, 0.7485, 0.3296], ["Si", 0.2563, 0.506, 0.3289], ["Si", 0.5015, 0.2497, 0.3296], ["Si", 0.7465, 0.997, 0.3309], ["Si", 0.4945, 0.7445, 0.3309], ["Si", 0.7474, 0.4964, 0.3301], ["Si", 0.125, 0.125, 0.288], ["Si", 0.375, 0.375, 0.288], ["Si", 0.125, 0.625, 0.288], ["Si", 0.375, 0.875, 0.288], ["Si", 0.625, 0.125, 0.288], ["Si", 0.875, 0.375, 0.288], ["Si", 0.625, 0.625, 0.288], ["Si", 0.875, 0.875, 0.288], ["Si", 0.0, 0.0, 0.2469], ["Si", 0.25, 0.25, 0.2469], ["Si", 0.0, 0.5, 0.2469], ["Si", 0.25, 0.75, 0.2469], ["Si", 0.5, 0.0, 0.2469], ["Si", 0.75, 0.25, 0.2469], ["Si", 0.5, 0.5, 0.2469], ["Si", 0.75, 0.75, 0.2469], ["Si", 0.125, 0.375, 0.2057], ["Si", 0.375, 0.125, 0.2057], ["Si", 0.125, 0.875, 0.2057], ["Si", 0.375, 0.625, 0.2057], ["Si", 0.625, 0.375, 0.2057], ["Si", 0.875, 0.125, 0.2057], ["Si", 0.625, 0.875, 0.2057], ["Si", 0.875, 0.625, 0.2057], ["Si", 0.0, 0.25, 0.1646], ["Si", 0.25, 0.0, 0.1646], ["Si", 0.0, 0.75, 0.1646], ["Si", 0.25, 0.5, 0.1646], ["Si", 0.5, 0.25, 0.1646], ["Si", 0.75, 0.0, 0.1646], ["Si", 0.5, 0.75, 0.1646], ["Si", 0.75, 0.5, 0.1646], ["Si", 0.125, 0.125, 0.1234], ["Si", 0.375, 0.375, 0.1234], ["Si", 0.125, 0.625, 0.1234], ["Si", 0.375, 0.875, 0.1234], ["Si", 0.625, 0.125, 0.1234], ["Si", 0.875, 0.375, 0.1234], ["Si", 0.625, 0.625, 0.1234], ["Si", 0.875, 0.875, 0.1234], ["Si", 0.0, 0.0014, 0.0801], ["Si", 0.2517, 0.2506, 0.0813], ["Si", 0.0036, 0.4963, 0.0835], ["Si", 0.2427, 0.7583, 0.082], ["Si", 0.5059, 0.9942, 0.0806], ["Si", 0.7498, 0.2514, 0.0825], ["Si", 0.498, 0.5021, 0.0812], ["Si", 0.7476, 0.7529, 0.0807], ["Si", 0.129, 0.3785, 0.0398], ["Si", 0.3819, 0.1246, 0.0416], ["Si", 0.1266, 0.8837, 0.0353], ["Si", 0.3652, 0.6316, 0.0422], ["Si", 0.6285, 0.3791, 0.0409], ["Si", 0.8805, 0.1349, 0.0401], ["Si", 0.6317, 0.8763, 0.0329], ["Si", 0.8739, 0.6184, 0.0448], ["Si", 0.9942, 0.2706, 0.9972], ["Si", 0.2868, 0.9916, 0.9947], ["Si", 0.0042, 0.7304, 0.0036], ["Si", 0.2185, 0.5363, 0.9991], ["Si", 0.5137, 0.2427, 0.0008], ["Si", 0.7397, 0.0438, 0.9946], ["Si", 0.47, 0.7613, 0.998], ["Si", 0.7806, 0.4757, 0.9999], ["O", 0.77, 0.231, 0.5772], ["Ge", 0.1376, 0.9114, 0.7552], ["Mg", 0.8894, 0.9133, 0.7207], ["O", 0.0342, 0.0288, 0.734], ["O", 0.9995, 0.539, 0.7926], ["Mg", 0.716, 0.0886, 0.6881], ["Ge", 0.0498, 0.6914, 0.5698], ["N", 0.1314, 0.9359, 0.8104], ["O", 0.7798, 0.4636, 0.5164], ["O", 0.3699, 0.8716, 0.6308], ["O", 0.3888, 0.8819, 0.9789], ["O", 0.5926, 0.711, 0.8348], ["N", 0.038, 0.5281, 0.5553], ["Mg", 0.2052, 0.4064, 0.5537], ["Mg", 0.6517, 0.4147, 0.7137], ["Mg", 0.9217, 0.1637, 0.7443], ["Ge", 0.2229, 0.4569, 0.6935], ["Mg", 0.3275, 0.7023, 0.6204], ["Mg", 0.1634, 0.1693, 0.7078], ["Mg", 0.8671, 0.0924, 0.4878], ["Mg", 0.8363, 0.4423, 0.7829], ["N", 0.0868, 0.7564, 0.7342], ["N", 0.3711, 0.3627, 0.4309], ["Mg", 0.0735, 0.2652, 0.8721], ["N", 0.9828, 0.2305, 0.5069], ["O", 0.5337, 0.5115, 0.461], ["Ge", 0.9358, 0.3782, 0.6969], ["Mg", 0.9674, 0.0945, 0.6473], ["O", 0.1117, 0.6536, 0.8748], ["Mg", 0.6192, 0.7211, 0.6052], ["N", 0.7747, 0.921, 0.8427], ["N", 0.6937, 0.6999, 0.5477], ["O", 0.0935, 0.2944, 0.5955], ["O", 0.0438, 0.2925, 0.7311], ["Ge", 0.4965, 0.2856, 0.7929], ["Mg", 0.1849, 0.8288, 0.8636], ["Mg", 0.8525, 0.5999, 0.6522], ["N", 0.9815, 0.7182, 0.623], ["O", 0.9321, 0.1493, 0.8731], ["N", 0.883, 0.3729, 0.9833], ["N", 0.0599, 0.4754, 0.6734], ["Mg", 0.9565, 0.2177, 0.5668], ["O", 0.373, 0.8384, 0.873], ["Mg", 0.9279, 0.6552, 0.7494], ["O", 0.3469, 0.5177, 0.5296], ["Mg", 0.4727, 0.5285, 0.665], ["Mg", 0.3009, 0.7544, 0.721], ["Mg", 0.5259, 0.0622, 0.8368], ["O", 0.6445, 0.8175, 0.9098], ["N", 0.373, 0.0956, 0.5909], ["O", 0.6206, 0.2112, 0.8224], ["O", 0.8494, 0.266, 0.7867], ["Mg", 0.4983, 0.7094, 0.899], ["Mg", 0.1629, 0.6373, 0.7802], ["N", 0.5101, 0.0841, 0.6815], ["Mg", 0.4548, 0.0203, 0.7394], ["Mg", 0.2584, 0.2478, 0.9457], ["Mg", 0.3452, 0.9198, 0.4867], ["O", 0.8047, 0.0198, 0.9497], ["Mg", 0.4091, 0.9628, 0.9191], ["N", 0.4397, 0.4285, 0.8103], ["O", 0.1944, 0.9836, 0.524], ["O", 0.5437, 0.5671, 0.7215], ["O", 0.9877, 0.4167, 0.8868], ["Mg", 0.406, 0.5369, 0.7616], ["O", 0.1086, 0.6337, 0.9847], ["Mg", 0.407, 0.3847, 0.4908], ["O", 0.1531, 0.2636, 0.8166], ["O", 0.1494, 0.0945, 0.655], ["Mg", 0.7067, 0.9874, 0.9006], ["Ge", 0.403, 0.2212, 0.5571], ["O", 0.0065, 0.0027, 0.4589], ["Mg", 0.9539, 0.4289, 0.5054], ["O", 0.5427, 0.0659, 0.8954], ["Mg", 0.5994, 0.864, 0.5397], ["Mg", 0.4542, 0.4869, 0.9456], ["O", 0.7489, 0.2229, 0.4646], ["O", 0.179, 0.1975, 0.4427], ["O", 0.7205, 0.548, 0.9609], ["O", 0.1137, 0.619, 0.4248], ["Mg", 0.5857, 0.2236, 0.9237], ["Mg", 0.0501, 0.9508, 0.5602], ["O", 0.7411, 0.7181, 0.4595], ["O", 0.6246, 0.1411, 0.9819], ["Mg", 0.5805, 0.5233, 0.8373], ["N", 0.0544, 0.2125, 0.9531], ["Mg", 0.7115, 0.3048, 0.5248], ["Mg", 0.8303, 0.848, 0.6275], ["N", 0.987, 0.8012, 0.5323], ["O", 0.2334, 0.3302, 0.8924], ["O", 0.6163, 0.1173, 0.4183], ["Mg", 0.7212, 0.4928, 0.9027], ["O", 0.4807, 0.612, 0.6127], ["O", 0.8659, 0.8723, 0.4196], ["Mg", 0.5041, 0.0026, 0.6241], ["N", 0.5729, 0.3637, 0.6602], ["Mg", 0.7012, 0.1797, 0.7719], ["Mg", 0.7105, 0.902, 0.7844], ["Mg", 0.8159, 0.7949, 0.5098], ["Mg", 0.097, 0.6731, 0.6714], ["N", 0.2517, 0.7766, 0.4657], ["O", 0.5405, 0.5322, 0.8942], ["N", 0.283, 0.9512, 0.7277], ["O", 0.7923, 0.7771, 0.7474], ["N", 0.4498, 0.3003, 0.9583], ["N", 0.2872, 0.6095, 0.6761], ["Mg", 0.2423, 0.2261, 0.6224], ["O", 0.4846, 0.6756, 0.958], ["Mg", 0.1504, 0.4924, 0.9071], ["N", 0.5556, 0.2627, 0.7421], ["Mg", 0.7882, 0.2762, 0.8477], ["Ge", 0.476, 0.2527, 0.6868], ["O", 0.2677, 0.4956, 0.9542], ["N", 0.5302, 0.2585, 0.5233], ["Mg", 0.7548, 0.7184, 0.9474], ["O", 0.2252, 0.484, 0.7493], ["Mg", 0.0991, 0.382, 0.778], ["O", 0.7712, 0.0405, 0.7458], ["Mg", 0.4552, 0.4832, 0.5742], ["Mg", 0.7559, 0.0525, 0.5725], ["Mg", 0.3096, 0.3294, 0.8416], ["O", 0.2792, 0.2656, 0.5219], ["Mg", 0.9863, 0.0516, 0.9297], ["Mg", 0.2903, 0.9882, 0.6657], ["O", 0.3531, 0.3495, 0.592], ["O", 0.5302, 0.9462, 0.7886], ["Mg", 0.0156, 0.4454, 0.6112], ["N", 0.3012, 0.3, 0.6874], ["O", 0.7258, 0.9932, 0.5146], ["Mg", 0.3158, 0.9247, 0.5712], ["O", 0.3867, 0.1671, 0.8127], ["O", 0.9226, 0.7709, 0.964], ["Mg", 0.9893, 0.749, 0.9094], ["Mg", 0.7365, 0.3212, 0.6287], ["Mg", 0.3147, 0.6894, 0.5191], ["Mg", 0.0965, 0.8594, 0.4861], ["O", 0.3377, 0.6994, 0.7779], ["Mg", 0.6656, 0.5867, 0.4924], ["Mg", 0.0133, 0.2617, 0.4451], ["Mg", 0.4419, 0.8019, 0.8149], ["O", 0.8444, 0.9736, 0.6681], ["O", 0.0475, 0.9126, 0.8947], ["O", 0.7188, 0.7158, 0.656], ["Mg", 0.1586, 0.1527, 0.5006], ["O", 0.6522, 0.9228, 0.5987], ["O", 0.9719, 0.4346, 0.4464], ["O", 0.2795, 0.057, 0.9496], ["O", 0.4688, 0.0006, 0.4568], ["Mg", 0.8169, 0.5616, 0.5634], ["Ge", 0.7294, 0.7709, 0.8623], ["Mg", 0.9477, 0.5573, 0.8534], ["N", 0.8287, 0.5018, 0.7199], ["Mg", 0.59, 0.1168, 0.4827], ["Mg", 0.2192, 0.1008, 0.8085], ["O", 0.2149, 0.7415, 0.5735], ["O", 0.4255, 0.8412, 0.5329], ["O", 0.9339, 0.0437, 0.59], ["O", 0.7532, 0.4641, 0.8334], ["Mg", 0.8974, 0.3069, 0.9263], ["N", 0.8299, 0.6639, 0.8868], ["Mg", 0.9599, 0.9835, 0.8468], ["N", 0.8542, 0.2399, 0.6786], ["O", 0.8326, 0.4683, 0.6154], ["O", 0.73, 0.3087, 0.9034], ["Mg", 0.6845, 0.6769, 0.7127]]}, "definitions": "The barrier for holes is the channel's valence edge less the insulator's, and that for electrons is the insulator's conduction edge less the channel's. By our own rule, the glass's valence edge passes over one filled level for every 20 anions, which in oxides usually puts it 0.2 to 0.7 eV under the highest, and with nitrogen can put it further. Its conduction edge passes over up to as many empty levels that are spread over fewer than ten atoms.", "notes_on_the_results": {"why_null": "Most of this design's stacks have no gap, so charge can cross their interfaces and pin the line-up. The mean barriers are left null, as are those of each stack with no gap."}, "run_times": ["r²SCAN and HSE06 on the channel's crystal in our DFT code (8 atoms): 26 s on 16 vCPUs (Intel Xeon).", "melt, quench and vibrations of the glass with PET-MAD, 6 runs (135 atoms): 2,316 to 2,453 s each on 4 vCPUs (AMD EPYC).", "r²SCAN relaxation of the glass in our DFT code, 6 runs (135 atoms): 157 to 928 s each on 16 vCPUs (Intel Xeon).", "levels of the glass in our DFT code, once with HSE06 and twice with dielectric-dependent PBE0, 6 runs (135 atoms): 361 to 932 s each on 16 vCPUs (AMD EPYC, Intel Xeon).", "melt and quench of the insulator on the channel with PET-MAD, 10 runs (253 atoms): 505 to 1,545 s each on 16 vCPUs (AMD EPYC, Intel Xeon).", "r²SCAN relaxation of the stack in our DFT code, 10 runs (253 atoms): 168 to 289 s each on 16 vCPUs (AMD EPYC, Intel Xeon)."]}